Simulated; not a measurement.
{"formula": "Cs2NaBiCl6", "space_group": "Fm-3m", "property": "effective masses", "method": {"name": "r²SCAN+rVV10 without spin–orbit coupling or phonons, as the bare bands' conductivity masses, averaged over each edge's carriers at 300 K", "program": "The DFT code and BoltzTraP2 26.3.1", "known_error": "Without spin–orbit coupling, masses in compounds of Tl, Pb, Bi, Po or At can be far off, and in our tests on two lead chalcogenides were about four times the measured ones or more."}, "notes": ["The distance to the next band is the least at one k-point, among the states within 0.1 eV of the edge.", "Spin–orbit coupling on its heavy atoms can change the masses markedly.", "The remaining notes are on the crystal's structure and ground state.", "Without spin–orbit coupling, the gap in r²SCAN+rVV10 of a compound of Pb, Bi or Po can be far wider than the real one, as it is in PbTe and Bi₂Te₃.", "With spin–orbit coupling a gap in r²SCAN+rVV10 is usually too narrow, so it needn't be nearer the real one than the gap without."], "caution": "Some of these results are doubtful; see the notes after them.", "structure": {"cell": {"a": 10.767}, "sites": [["Cs", "8c", 0.25, 0.25, 0.25], ["Na", "4a", 0, 0, 0], ["Bi", "4b", 0.5, 0.5, 0.5], ["Cl", "24e", 0.2502, 0, 0]], "relaxed_in": "r²SCAN+rVV10", "starting_structure": "a measured one from the Crystallography Open Database"}, "values": {"electron_mass_mₑ": 0.66, "electron_density_of_states_mass_mₑ": 1.7, "effective_density_of_conduction_states_at_300_K_per_cm3": 5.8e+19, "conduction_bottom_at": "L", "distance_to_the_next_conduction_band_eV": 0.62, "hole_mass_mₑ": 2.8, "hole_density_of_states_mass_mₑ": 8.9, "effective_density_of_valence_states_at_300_K_per_cm3": 6.6e+20, "valence_top_at": "W", "distance_to_the_next_valence_band_eV": 0.57}, "ground_state": {"method": "r²SCAN+rVV10", "program": "dft", "energy_above_hull_meV_per_atom": 0, "magnetic_order": "none"}, "notes_on_the_results": {"notes": ["With spin–orbit coupling the conduction bottom is at Γ, so the electrons' masses may differ from these."]}, "run_times": {"this_property": ["r²SCAN+rVV10 single point with band energies (10 atoms, 3×3×3 k-mesh, bands at 16 k-points): 5 s on 4 vCPUs (AMD EPYC).", "r²SCAN+rVV10 single point with band energies, 4 runs (10 atoms, 3×3×3 k-mesh): from 6 s (bands at 96 k-points) to 13 s (bands at 320 k-points) on 16 vCPUs (AMD EPYC), summing to 41 s.", "BoltzTraP2, band interpolation and Boltzmann transport (10 atoms, 4 bands, 306 irreducible k-points): 4 s on 4 vCPUs (AMD EPYC).", "Together these used 12 vCPU-minutes."]}}